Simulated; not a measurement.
{"material": "amorphous SiO₂/largely crystalline HfO₂ with an oxide layer of 50% C and 50% Sr", "family": "dipole layers between amorphous silica and largely crystalline hafnia", "design": {"dopant": "C", "codopant": "Sr", "share": 50}, "added_cations_1e14_per_cm2": {"C": 3.63, "Sr": 3.63}, "method": "Learned potentials made this structure. NEP89 quenched the two films, and PET-MAD relaxed them, and then, with every mass set to 25 u, melted the middle of the stack at 5000 K, held it at 3200 K for 4.5 ps, cooled it to 1400 K in 9 ps and then to 100 K, and relaxed it. r²SCAN at 500 eV (PAW, Γ point, dipole correction) then relaxed it for up to 12 steps, towards 0.12 eV/Å. Atoms tagged 0 stayed where the potentials put them, and those tagged 2 moved as one body. The undoped stacks' and crystalline oxides' values were calculated beforehand in the DFT code, with the same PAW files. A threshold shift is the vacuum step of a blank, which is the same stack with a layer of HfO₂, less this stack's. In trials with C alone, no chain of bonds joined the silica to the hafnia in 12 of 16 cells. The shift of such a cell is that of two separate faces with the oxide between them, and not of a bonded gate stack. About half of the carbon was free CO₂.", "check_against_measurements": "This method missed its check: for six elements, differences between mean shifts were 0.32 V off, where 0.25 was allowed and predicting no change gives 0.44. That supports a large change's direction, and not its size. The other quantities are unchecked. No measured shift was compared for C. Measured with Sr alone, in other stacks: the most negative of five caps of unknown dose (Kirsch et al., Applied Physics Letters, 2008), whose shifts were 0.25 to 0.6 V in size (Sivasubramani et al., VLSI Symposium 2007).", "limits": "There is no silicon channel, gate metal or fixed charge, and the layer was put at the interface by hand. The potentials have no explicit long-range electrostatics. PET-MAD's energies favour large dipoles more than r²SCAN's do, so it probably exaggerates differences between layers. The slab's free faces can set its gap. The melt's height is fixed by an assumed volume for each oxide, which the added thickness mostly repeats.", "note": "This is one small glass. Its step scatters from glass to glass by 0.6 to 1.2 V, depending on the layer, so only the mean of many is a prediction. A state's shares are as the DFT code divides it among the atoms, and another division would give other shares.", "zero_of_the_shifts": "The blank only adds HfO₂ to HfO₂, which should shift nothing, yet its vacuum step lies 0.26 ± 0.05 V from that of the stack with no layer, for an unknown cause. So the zero of these shifts is unsure by about that much, and those from the blank were mostly more negative than the measured ones.", "threshold_shift_of_all_cells_V": {"mean": -0.908, "standard_error": 0.102, "cells": 125, "mean_from_the_stack_with_no_layer": -0.639}, "r2SCAN": {"vacuum_step_hafnia_less_silica_eV": -0.532, "slab_gap_eV": 4.538, "highest_filled_state_shares": {"O": 0.95, "Si": 0.0, "Hf": 0.04, "C": 0.01, "Sr": 0.0}, "lowest_empty_state_shares": {"O": 0.56, "Si": 0.11, "Hf": 0.26, "C": 0.03, "Sr": 0.05}, "threshold_shift_V": -0.242, "largest_force_left_eV_per_angstrom": 1.303, "dopants": {"C": {"effective_coordination_number": 2.43, "oxygen_bond_angstrom": 1.227, "share_of_its_oxygens_on_Si": 0.1, "share_of_its_oxygens_on_Hf": 0.2}, "Sr": {"effective_coordination_number": 5.33, "oxygen_bond_angstrom": 2.55, "share_of_its_oxygens_on_Si": 0.47, "share_of_its_oxygens_on_Hf": 0.37}}, "Si_O_Si_bridges": 44, "oxygens_on_one_Si": 8, "O_O_bonds": 0}, "structure_from_the_learned_potentials": {"cell_angstrom": [10.5, 10.5, 30.0], "elements": "O O O O O O Si O O O O Si O Si O O O O O O Si Si O O O Si O O Si Si O O Si O O O Si Si O O O Si O Si O Si O O O O O Si Si Si O O Si Si O Si O Si O Si O O O Si O O O Si O O O Hf O O O Hf Hf Hf O O O Hf Hf O O O O O O O O O O O Hf O O Hf O Hf O Hf O O Hf Hf O O Hf O O Hf Hf Hf O O O O O Hf Hf Hf O O O O O O Hf O O O Hf Hf O O Hf Hf O O O O O O C O O C O Sr Sr O O Sr O O C Sr O C", "tags": "10001101011011010100010001101011110100110100101110011000110110110010001012112222121121221212222111111221211221212112211222212111121221121112221211111111111111111111", "positions_angstrom": [[1.875, 0.093, 13.348], [0.661, 9.747, 8.283], [6.392, 0.08, 6.018], [7.056, 6.276, 7.908], [0.207, 1.185, 11.351], [6.698, 4.2, 9.715], [3.548, 4.322, 8.53], [4.947, 3.119, 11.174], [1.014, 5.761, 5.66], [3.186, 1.205, 11.6], [4.272, 7.737, 11.059], [2.032, 4.522, 5.959], [2.182, 6.549, 11.723], [6.811, 9.811, 10.003], [0.21, 8.219, 6.165], [8.843, 2.188, 9.634], [8.786, 9.761, 7.008], [3.568, 5.518, 9.648], [6.623, 9.384, 8.433], [3.448, 2.837, 9.177], [7.683, 5.137, 8.839], [5.657, 9.806, 17.169], [4.848, 4.446, 7.561], [6.923, 8.059, 6.083], [3.56, 4.6, 5.307], [10.162, 6.241, 9.615], [5.974, 5.811, 11.555], [0.083, 6.417, 8.072], [1.941, 9.481, 9.292], [8.781, 2.547, 8.033], [6.702, 8.385, 10.758], [7.226, 2.26, 14.742], [4.794, 1.511, 11.436], [5.334, 8.774, 16.006], [0.452, 0.403, 5.905], [10.237, 5.954, 13.045], [10.4, 6.648, 6.462], [6.131, 1.59, 6.586], [10.468, 7.429, 10.69], [5.988, 7.8, 13.181], [1.228, 3.154, 5.51], [0.564, 6.234, 11.741], [7.602, 1.926, 7.145], [0.953, 1.858, 6.471], [1.629, 9.669, 10.868], [5.069, 4.354, 5.954], [8.59, 5.952, 9.859], [2.473, 7.931, 9.233], [8.276, 1.565, 12.257], [2.431, 1.623, 7.081], [10.278, 2.245, 7.525], [7.095, 2.196, 13.19], [9.091, 1.188, 10.904], [3.51, 1.493, 8.273], [5.62, 2.829, 5.634], [5.017, 1.381, 7.739], [3.061, 6.896, 10.386], [6.129, 4.228, 11.221], [8.871, 6.285, 5.975], [5.741, 7.443, 11.658], [7.12, 0.019, 17.276], [7.275, 6.494, 6.317], [0.472, 5.099, 10.466], [1.657, 0.497, 11.768], [2.263, 4.556, 7.571], [8.531, 4.134, 7.901], [8.319, 10.343, 10.355], [10.399, 9.663, 6.838], [6.222, 5.468, 5.562], [3.064, 0.186, 9.082], [5.637, 0.437, 10.479], [7.186, 9.444, 6.897], [4.681, 5.677, 17.15], [4.065, 10.24, 24.68], [5.353, 9.144, 18.663], [9.299, 8.059, 20.507], [9.302, 2.593, 22.679], [7.561, 7.8, 24.635], [7.567, 10.242, 24.683], [5.812, 3.841, 24.263], [5.832, 2.778, 20.573], [7.564, 1.182, 23.158], [7.666, 1.443, 20.993], [4.476, 0.468, 17.171], [4.063, 2.547, 24.63], [0.597, 0.152, 19.452], [4.068, 6.427, 23.157], [9.314, 0.063, 22.869], [9.221, 6.86, 15.813], [4.062, 4.99, 24.688], [5.879, 1.295, 19.205], [2.308, 2.587, 22.678], [0.568, 4.987, 24.693], [9.309, 7.841, 22.677], [5.816, 0.064, 22.866], [7.557, 3.971, 20.759], [2.296, 4.255, 18.989], [9.402, 1.481, 19.017], [2.326, 2.857, 20.551], [7.637, 6.702, 21.018], [0.554, 1.438, 21.029], [5.817, 9.092, 24.255], [5.81, 2.59, 22.675], [4.112, 5.351, 19.317], [7.562, 4.992, 24.692], [9.31, 2.857, 20.545], [2.259, 1.458, 19.065], [0.558, 2.545, 24.633], [9.311, 3.842, 24.267], [5.741, 8.074, 20.557], [5.816, 5.311, 22.873], [4.019, 1.456, 20.984], [7.564, 6.43, 23.163], [3.986, 6.676, 20.997], [2.382, 6.739, 18.944], [2.318, 9.089, 24.255], [0.568, 6.424, 23.16], [7.781, 0.237, 19.224], [9.351, 4.235, 18.968], [2.324, 7.836, 22.671], [7.557, 2.548, 24.636], [4.071, 7.798, 24.628], [9.316, 5.315, 22.88], [2.335, 8.063, 20.52], [4.064, 1.178, 23.155], [0.561, 5.378, 19.378], [0.566, 3.971, 20.834], [7.466, 9.196, 20.511], [0.607, 9.199, 20.851], [0.573, 7.795, 24.627], [2.258, 9.446, 18.862], [2.316, 5.309, 22.87], [9.315, 9.093, 24.26], [0.588, 6.672, 20.96], [6.986, 5.516, 17.214], [0.566, 10.236, 24.686], [7.57, 5.427, 19.308], [3.952, 0.242, 19.27], [4.081, 3.958, 20.804], [2.312, 0.061, 22.867], [0.563, 1.177, 23.16], [2.314, 3.84, 24.263], [9.456, 9.482, 18.976], [5.817, 7.839, 22.671], [5.819, 6.577, 19.294], [0.465, 5.814, 16.916], [2.368, 9.069, 14.866], [0.227, 9.246, 14.176], [10.08, 6.342, 16.371], [5.637, 1.35, 12.861], [9.31, 6.698, 19.031], [2.628, 4.902, 14.587], [7.015, 3.741, 12.511], [4.623, 9.626, 13.928], [3.172, 7.835, 16.828], [5.89, 5.28, 15.321], [4.029, 9.251, 20.755], [6.116, 2.469, 16.816], [2.664, 3.8, 14.245], [5.781, 4.009, 18.936], [1.39, 9.55, 14.175], [7.773, 5.993, 13.701], [2.573, 6.005, 14.947], [5.856, 5.517, 16.557]]}, "structure_after_r2SCAN": {"cell_angstrom": [10.5, 10.5, 30.0], "elements": "O O O O O O Si O O O O Si O Si O O O O O O Si Si O O O Si O O Si Si O O Si O O O Si Si O O O Si O Si O Si O O O O O Si Si Si O O Si Si O Si O Si O Si O O O Si O O O Si O O O Hf O O O Hf Hf Hf O O O Hf Hf O O O O O O O O O O O Hf O O Hf O Hf O Hf O O Hf Hf O O Hf O O Hf Hf Hf O O O O O Hf Hf Hf O O O O O O Hf O O O Hf Hf O O Hf Hf O O O O O O C O O C O Sr Sr O O Sr O O C Sr O C", "tags": "10001101011011010100010001101011110100110100101110011000110110110010001012112222121121221212222111111221211221212112211222212111121221121112221211111111111111111111", "positions_angstrom": [[1.702, 0.28, 13.337], [0.661, 9.747, 8.283], [6.392, 0.08, 6.018], [7.056, 6.276, 7.908], [0.322, 1.212, 11.194], [6.692, 4.186, 9.675], [3.548, 4.322, 8.53], [5.02, 3.085, 11.166], [1.014, 5.761, 5.66], [3.312, 1.138, 11.612], [4.407, 7.713, 10.978], [2.032, 4.522, 5.959], [2.257, 6.639, 11.687], [6.898, 9.791, 9.996], [0.21, 8.219, 6.165], [8.843, 2.202, 9.624], [8.786, 9.761, 7.008], [3.587, 5.515, 9.638], [6.623, 9.384, 8.433], [3.448, 2.837, 9.177], [7.683, 5.137, 8.839], [6.208, 10.053, 17.191], [4.848, 4.446, 7.561], [6.923, 8.059, 6.083], [3.56, 4.6, 5.307], [10.177, 6.25, 9.62], [6.04, 5.776, 11.525], [0.083, 6.417, 8.072], [1.95, 9.48, 9.296], [8.781, 2.547, 8.033], [6.827, 8.378, 10.774], [7.477, 2.28, 14.676], [4.906, 1.485, 11.446], [5.85, 9.004, 16.05], [0.452, 0.403, 5.905], [10.339, 6.064, 13.03], [10.4, 6.648, 6.462], [6.131, 1.59, 6.586], [10.492, 7.465, 10.66], [6.104, 7.726, 13.162], [1.228, 3.154, 5.51], [0.651, 6.311, 11.718], [7.602, 1.926, 7.145], [0.953, 1.858, 6.471], [1.697, 9.646, 10.89], [5.069, 4.354, 5.954], [8.612, 5.926, 9.862], [2.527, 7.951, 9.203], [8.429, 1.524, 12.226], [2.431, 1.623, 7.081], [10.278, 2.245, 7.525], [7.268, 2.208, 13.138], [9.192, 1.175, 10.842], [3.51, 1.493, 8.273], [5.62, 2.829, 5.634], [5.017, 1.381, 7.739], [3.143, 6.928, 10.348], [6.195, 4.203, 11.206], [8.871, 6.285, 5.975], [5.85, 7.405, 11.634], [7.668, 0.268, 17.281], [7.275, 6.494, 6.317], [0.524, 5.146, 10.476], [1.734, 0.513, 11.738], [2.263, 4.556, 7.571], [8.531, 4.134, 7.901], [8.418, 10.327, 10.289], [10.399, 9.663, 6.838], [6.222, 5.468, 5.562], [3.064, 0.186, 9.082], [5.735, 0.405, 10.489], [7.186, 9.444, 6.897], [5.2, 6.072, 17.2], [4.657, 10.593, 24.679], [5.894, 9.424, 18.687], [9.884, 8.397, 20.504], [9.893, 2.947, 22.678], [8.153, 8.153, 24.634], [8.159, 10.596, 24.682], [6.404, 4.194, 24.262], [6.416, 3.109, 20.555], [8.156, 1.536, 23.157], [8.25, 1.786, 20.98], [5.025, 0.72, 17.179], [4.655, 2.9, 24.629], [1.174, 0.491, 19.453], [4.659, 6.781, 23.156], [9.906, 0.417, 22.868], [9.375, 7.38, 15.675], [4.654, 5.344, 24.687], [6.455, 1.611, 19.195], [2.899, 2.94, 22.676], [1.16, 5.34, 24.691], [9.901, 8.194, 22.676], [6.408, 0.418, 22.864], [8.136, 4.317, 20.726], [2.872, 4.572, 18.996], [9.975, 1.811, 19.01], [2.912, 3.193, 20.554], [8.247, 7.046, 21.011], [1.137, 1.794, 21.018], [6.409, 9.446, 24.254], [6.402, 2.944, 22.674], [4.686, 5.69, 19.339], [8.154, 5.345, 24.691], [9.893, 3.192, 20.537], [2.852, 1.782, 19.077], [1.15, 2.898, 24.632], [9.903, 4.195, 24.266], [6.322, 8.41, 20.566], [6.408, 5.665, 22.872], [4.615, 1.803, 20.978], [8.156, 6.784, 23.162], [4.556, 7.03, 20.998], [2.937, 7.057, 18.959], [2.91, 9.442, 24.254], [1.16, 6.778, 23.159], [8.359, 0.558, 19.212], [9.963, 4.563, 18.959], [2.915, 8.19, 22.67], [8.149, 2.902, 24.634], [4.663, 8.151, 24.627], [9.908, 5.668, 22.879], [2.91, 8.406, 20.533], [4.656, 1.532, 23.154], [1.148, 5.708, 19.405], [1.149, 4.324, 20.856], [8.043, 9.531, 20.492], [1.192, 9.557, 20.867], [1.165, 8.149, 24.626], [2.831, 9.763, 18.864], [2.908, 5.662, 22.869], [9.907, 9.447, 24.259], [1.168, 7.028, 20.964], [7.494, 5.916, 17.208], [1.158, 10.589, 24.685], [8.169, 5.776, 19.296], [4.534, 0.56, 19.292], [4.67, 4.303, 20.815], [2.904, 0.414, 22.865], [1.155, 1.53, 23.159], [2.906, 4.194, 24.262], [10.045, 9.81, 18.98], [6.409, 8.193, 22.67], [6.409, 6.881, 19.348], [1.014, 7.017, 16.565], [2.826, 9.52, 14.805], [0.634, 9.159, 14.48], [10.451, 7.222, 16.097], [5.804, 1.371, 12.843], [9.903, 7.033, 19.025], [3.824, 5.571, 14.205], [7.152, 3.723, 12.437], [5.146, 9.739, 14.002], [3.564, 8.213, 16.873], [6.327, 5.226, 15.481], [4.602, 9.6, 20.78], [6.555, 2.724, 16.804], [4.063, 4.55, 13.703], [6.333, 4.321, 18.902], [1.685, 9.737, 14.244], [8.007, 6.027, 13.76], [3.537, 6.595, 14.69], [6.347, 5.766, 16.641]]}, "run_times": ["melt and quench of 2 cells with the learned potential PET-MAD, 64 runs (164 atoms): 3,120 to 6,365 s each on 4 vCPUs (AMD EPYC, Intel Xeon).", "r²SCAN relaxation, 126 runs (164 atoms): 110 to 1,113 s each on 16 vCPUs (AMD EPYC, Intel Xeon).", "HSE06 single point, 4 runs (164 atoms): 417 to 576 s each on 16 vCPUs (AMD EPYC)."]}